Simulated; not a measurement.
{"fragment": "AlCl3", "formula": "AlCl3", "covered_by": "Br*, 10 in the cell, or 7.3 a nm²", "face": "γ-TiAl(110)", "about": "Part of a network of reactions for the thermal atomic layer deposition of TiAl on itself. The slab was cut from the crystal at rev-vdW-DF2's lattice (a = 2.808, c = 4.064 Å), and is 8.4 Å thick, with its lowest 57% of atoms held and Al outermost. Its indices are those of the usual four-atom cell, whose a is √2 times that one. In rev-vdW-DF2 it had the lowest surface energy, by only 1 to 3%, of 8 endings of 5 low-index faces that aren't polar, each in its smallest cell, at chemical potentials midway between those of the film's equilibria with its two neighbouring solids. In rev-vdW-DF2's tests of this slab with Cl, CO and an adatom, a finer k-mesh than the energies' moved an energy of adsorption by up to 0.02 eV (1.3%), a wider cell (where the site was the same) by 0.02 eV (1.4%), and more held layers by 0.09 eV (6.0%), where the percentages are of those energies' mean size. The film is taken to be this form of the crystal, though it may grow in another, or be amorphous. The clean slab has no moment in rev-vdW-DF2, but r²SCAN+rVV10 has a magnetic state that is 5 meV an atom lower, which isn't used.", "method": "Plane-wave PAW DFT in our DFT code. rev-vdW-DF2 made the structures and vibrations, from starts that learned potentials proposed, and r²SCAN+rVV10, optB88-vdW and RPBE are single points on those structures. optB88-vdW is close kin to rev-vdW-DF2, so their agreement shows little. RPBE has no dispersion, so it binds large fragments too weakly, to the slab and to each other. A star marks what is adsorbed. Energies are electronic, with no zero-point energy unless they say so. PET-MAD ran with D3 dispersion. The slab is Al48Ti36, with its lowest 48 atoms held, in a cell of 1.37 nm² by 27.5 Å, with a dipole correction. Its k-mesh is 2×2 shifted for structures and 3×3 for energies, which are extrapolated from a Gaussian smearing of 0.2 eV. Each energy had a search for lower electronic states. rev-vdW-DF2's also tested for a magnet, and the other methods have spin only where it found one. In a bond or a structure the slab's atoms are marked (s) and the layer's (l), and z is from the slab's highest atom under the layer alone. Atoms count as bonded within 1.22 times the sum of their covalent radii plus 0.1 Å, and hollows of different stacking aren't told apart. Wavenumbers are with the slab held still, so by the reduced mass the stretch of a bond to one of its atoms is too low, by up to about half where that atom is much the lighter. The layer is held still too, so the stretch of a heavy atom's bond to one of its light atoms can be several times too low. The layer's copies are spectators, and whatever the equation names is added to them. Every structure has that same count, which stay whole on the slab but are arranged anew, and its energy is taken against the layer alone, as its own search arranged it, which needn't be the lowest way. What is added can squeeze the spectators into the rest of a small cell, which can cost more than on a wide face at this coverage. Only a metal atom that is added, bare or in a complex, may bond to spectators, and not if one of its ligands is their like. Any other bond to one counts as another species, and so as another step. Whether such a layer would form, or last at a process's temperature, isn't tested here.", "the_layer_alone_in_rev-vdW-DF2": {"copies_by_their_bonds": {"Br to 2 Al": 4, "Br to 1 Al": 3, "Br to 1 Al and 2 Ti": 2, "Br to 1 Al and 1 Ti": 1}, "it_rebuilds_the_face": "It moves atoms of the slab by up to about 1.3 Å."}, "known_errors": ["Against 9 binding energies of H, O and small molecules on Ru, Rh and Ir, derived from measurements, the mean absolute error was 0.33 eV (29% of the mean size) in rev-vdW-DF2, 0.49 (43%) in r²SCAN+rVV10, 0.33 (29%) in optB88-vdW and 0.29 (25%) in RPBE. In rev-vdW-DF2, all of them were too strong. RPBE's error is mostly that of NH₃ and two alkanes, which it binds too weakly or not at all. In rev-vdW-DF2, 7 differences between them of over 0.2 eV (0.61 on average) were 25% off, and 100% had the right sign. So rev-vdW-DF2 missed our pass mark (0.2 eV and 25%, with differences under 50% off and 85% right in sign). Trends between faces are barely tested. No measured case had a halogen, a precursor or a large ligand, or was on Mo or a compound.", "In all 26 whole reactions that were checked against tabulated enthalpies (of metal halides, carbonyls and RuO₄), all four methods put the way from the gaseous precursor to the film too far uphill, by a mean 1.6 to 1.9 eV a molecule (47% to 57% of the mean size). Their spread doesn't show this error, and how it's shared among the steps is unknown.", "That check is of clean faces. Among spectators only two values were checked, water's binding among O on Ru and CO's barrier to burning among O on Rh (with 0.44 of a layer, against the measured 0.5), and the mean absolute error was 0.18 eV (20% of the mean size) in rev-vdW-DF2, 0.33 (37%) in r²SCAN+rVV10, 0.18 (21%) in optB88-vdW and 0.27 (30%) in RPBE. These are too few for a pass.", "A lower arrangement may exist. A fragment that is no step's reactant has seldom had such a start.", "Of 161 random states and tops on covered faces, a search twice as long from another seed found one lower by over 0.1 eV for 29 (18%), by 1.12 eV at most, and only a higher one for 25. It found one for 1 of the 2 that had none.", "In 14 random cases with no spin in the narrower cells, VASP's r²SCAN+rVV10 gave the saddles' heights over their two ends within 0.008 eV of this program's on average (1.0% of their mean size), and 0.04 eV at worst."], "search": "The learned potential PET-MAD relaxed 112 starts, and then 96 changes to the lowest. The starts brought the free molecule down onto the layer or into a hole in it, or took its poses from the clean face, so a lower form may lie behind a barrier. Some were set aside, as one of the slab's atoms left its site (31 starts); it broke up (1 start). Another learned potential relaxed the lowest again. DFT relaxed 6 of the proposed structures.", "reaction": "AlCl3(g) → AlCl3*", "its_energy_eV": {"covered": {"rev-vdW-DF2": -1.2, "r²SCAN+rVV10": -1.26, "optB88-vdW": -1.3, "RPBE": -0.21, "range": "1.09 eV, 110% of their mean size (0.10 eV without RPBE)", "signs": "agree"}, "clean": {"rev-vdW-DF2": -2.0, "r²SCAN+rVV10": -2.12, "optB88-vdW": -2.0, "RPBE": -1.22}}, "rise_from_the_clean_face_eV": {"rev-vdW-DF2": 0.81, "r²SCAN+rVV10": 0.86, "optB88-vdW": 0.7, "RPBE": 1.02, "range": "0.32 eV, 38% of their mean size (0.16 eV without RPBE)", "signs": "agree"}, "entrance": {"about": "A rough estimate of what it costs to get through the layer. PET-MAD pressed the molecule through the layer onto the slab and lifted it off in several ways, and DFT relaxed only the highest point of the lowest one or two, with the height of its centre held and springs that keep its bonds from stretching far, which can raise it. A point whose layer then moved by over 0.8 Å is passed over, so the easiest way in may be lower. It lay 2.5 Å from the slab. That is no saddle, it includes any rearranging of the layer, and the factor has no entropy. The layer moved by up to 0.5 Å in that relaxation, so a point further in may lie higher.", "above_the_free_molecule_eV": {"r²SCAN+rVV10": 0.24, "optB88-vdW": 0.19, "RPBE": 1.77, "signs": "agree"}, "°C": [200, 300, 400], "log10_Boltzmann_factor": {"rev-vdW-DF2": [-1.4, -1.2, -1.0], "r²SCAN+rVV10": [-2.5, -2.1, -1.8], "optB88-vdW": [-2.1, -1.7, -1.4], "RPBE": [-18.8, -15.5, -13.2], "range": [17.4, 14.3, 12.2], "range_without_RPBE": [1.1, 0.9, 0.8]}}, "in_rev-vdW-DF2": {"bonded": "Cl to 1 Al; Al to a spectator's Br", "bonded_on_the_clean_face": "Al to 4 Al and 1 Ti; Cl to 1 Al (×2)", "bonds_to_the_slab_Å": {"Cl4–Al(s)": [2.42]}, "own_bonds_Å": {"Al1–Cl2": 2.1, "Al1–Cl3": 2.09, "Al1–Cl4": 2.24}, "bader_charge_e": -0.07, "bader_charges_e": {"Al1": 2.36, "Cl2": -0.79, "Cl3": -0.78, "Cl4": -0.85}, "work_function_eV": {"the_layer_alone": 5.24, "with_it": 5.47}, "wavenumbers_cm-1": "29 56 61 87 97 127 154 179 247 346 466 580", "to_the_nearest_spectators_Å": ["Al1–Br(l) 2.44", "Cl4–Br(l) 3.45", "Cl4–Br(l) 3.60"], "structure_Å": "Al1 0.00 0.00 3.57; Cl2 2.08 -0.19 3.83; Cl3 -1.30 0.05 5.21; Cl4 -0.71 -1.60 2.18; Al(s) -0.37 -1.18 -0.18; Br(l) -0.33 2.09 2.36; Br(l) 2.21 -1.57 0.33; Br(l) -3.67 0.36 1.56"}, "notes": ["AlCl3* is bound differently on the clean face (Al to 4 Al and 1 Ti; Cl to 1 Al (×2)), so the two faces' values are of unlike states."], "doubts": ["Some of these results are doubtful; see the notes after them."], "notes_on_the_results": {"doubts": ["AlCl3*, with the layer, moves an atom of the slab by about 1.35 Å, so it doesn't simply lie on the face as that was cut.", "In rev-vdW-DF2 1 of 6 starts of AlCl3* didn't stay as they were. The lowest of those became AlCl2* + Cl*, 0.04 eV above the given state, which may be short-lived."]}, "run_times": ["a search for a fragment's layers with the learned potential PET-MAD (104 atoms): 5,865 s on 16 vCPUs (AMD EPYC).", "anneals by molecular dynamics, and relaxations with a learned potential, and not DFT (94 atoms): 144 s on one shared H100.", "relaxations with a learned potential, and not DFT, 2 runs (94 to 98 atoms): 2 to 4 s each on one shared H100.", "rev-vdW-DF2 relaxation of a slab in our DFT code, 11 runs (94 to 98 atoms): 87 to 240 s each on 16 vCPUs (AMD EPYC, Intel Xeon).", "rev-vdW-DF2 single point on a slab in our DFT code, with a search for lower electronic states, 7 runs (94 to 98 atoms): 22 to 995 s each on 16 vCPUs (AMD EPYC, Intel Xeon).", "a search for a fragment's poses with the learned potential PET-MAD (88 atoms): 583 s on 16 vCPUs (AMD EPYC).", "a search for a fragment's poses among spectators with the learned potential PET-MAD (98 atoms): 2,054 s on 16 vCPUs (Intel Xeon).", "r²SCAN+rVV10 single point on a slab in our DFT code, with a search for lower electronic states, 4 runs (94 to 98 atoms): 197 to 295 s each on 16 vCPUs (AMD EPYC, Intel Xeon).", "optB88-vdW single point on a slab in our DFT code, with a search for lower electronic states, 4 runs (94 to 98 atoms): 53 to 69 s each on 16 vCPUs (AMD EPYC).", "RPBE single point on a slab in our DFT code, with a search for lower electronic states, 4 runs (94 to 98 atoms): 42 to 50 s each on 16 vCPUs (AMD EPYC).", "rev-vdW-DF2 force constants of an adsorbate by finite differences in our DFT code (98 atoms): 322 s on 16 vCPUs (AMD EPYC).", "rev-vdW-DF2 relaxation with a molecule's height held in our DFT code, with the learned potential PET-MAD choosing the steps, 2 runs (98 atoms): 186 to 375 s each on 16 vCPUs (Intel Xeon)."]}